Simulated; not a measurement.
{"step": "Al(N(CH3)2)(Cp)* → Al(N(CH3)2)* + (Cp)*", "abbreviations": {"Cp": "cyclopentadienyl, C5H5"}, "face": "Al₃Ti(110)", "about": "Part of a network of reactions for the thermal atomic layer deposition of Al3Ti on itself. The slab was cut from the crystal at rev-vdW-DF2's lattice (a = 3.833, c = 8.610 Å), and is 8.1 Å thick, with its lowest 57% of atoms held and Al outermost. In rev-vdW-DF2 it had the lowest surface energy of 23 endings of 9 low-index faces that aren't polar, each in its smallest cell, at chemical potentials midway between those of the film's equilibria with its two neighbouring solids. In rev-vdW-DF2's tests of this slab with Cl, CO and an adatom, a finer k-mesh than the energies' moved an energy of adsorption by up to 0.03 eV (1.9%), a wider cell (where the site was the same) by 0.007 eV (0.5%), and more held layers by 0.07 eV (4.5%), where the percentages are of those energies' mean size.", "method": "Plane-wave PAW DFT in our DFT code. rev-vdW-DF2 made the structures and vibrations, from starts that learned potentials proposed, and r²SCAN+rVV10, optB88-vdW and RPBE are single points on those structures. optB88-vdW is close kin to rev-vdW-DF2, so their agreement shows little, and RPBE has no dispersion, so it binds large fragments too weakly. A star marks what is adsorbed. Each fragment is alone in its cell on a clean face, where a film that grows is crowded and rough. Energies are electronic, with no zero-point energy unless they say so. The slab is Al66Ti18, with its lowest 48 atoms held, in a cell of 1.40 nm² by 25 Å, with a dipole correction. Its k-mesh is 2×2 shifted for structures and 3×3 shifted for energies, which are extrapolated from a Gaussian smearing of 0.2 eV. Each energy had a search for lower electronic states. rev-vdW-DF2's also tested for a magnet, and the other methods have spin only where it found one. Wavenumbers are with the slab held still, so by the reduced mass the stretch of a bond to one of its atoms is too low, by up to about half where that atom is much the lighter. Reactants and products are each at their lowest found, and apart, from runs that aren't among those timed here. Atoms count as bonded within 1.22 times the sum of their covalent radii plus 0.1 Å, and hollows of different stacking aren't told apart.", "search": "The learned potential PET-MAD began 32 scans, and refined the lowest, which it also tried at 24 other places. Another learned potential climbed from 32 copies of the lowest tops. DFT tried 3 of the lowest paths, and a lower one may exist. Moves between sites and conformers are taken to be faster than the step. One calculator jumped between all these structures, which is the likely cause of any warning on its trajectory's energy.", "known_errors": ["Against 15 barriers of small molecules on Ru, Rh, Ir and NiAl, derived from measurements (three are those of functionals that match molecular beams, one of them RPBE), the mean absolute error was 0.41 eV (46% of the mean size) in rev-vdW-DF2, 0.50 (55%) in r²SCAN+rVV10, 0.35 (39%) in optB88-vdW and 0.16 (18%) in RPBE. On average rev-vdW-DF2 put the 7 from the gas 0.56 eV (77%) too low, the 5 splittings on the surface 0.29 eV (31%) too low and the 3 recombinations 0.28 eV (22%) too high. In rev-vdW-DF2, 29 differences between them of over 0.2 eV (0.87 on average) were 58% off, and 86% had the right sign. So rev-vdW-DF2 missed our pass mark (0.2 eV and 25%, with differences under 50% off and 85% right in sign). RPBE met it. Trends between faces are barely tested. No measured case had a halogen, a precursor or a large ligand, or was on Mo or a silicide.", "In all 26 whole reactions that were checked against tabulated enthalpies (of metal halides, carbonyls and RuO₄), all four methods put the way from the gaseous precursor to the film too far uphill, by a mean 1.6 to 1.9 eV a molecule (47% to 57% of the mean size). Their spread doesn't show this error, and how it's shared among the steps is unknown.", "A random 162 steps were searched again on PET-MAD alone, about three times as hard and from another seed. In rev-vdW-DF2 its top was over 0.1 eV lower (about 14% of a typical barrier) in 24, and that much higher in 11. Only 10 of the lower ones were converged saddles that lead to the products, and those were at most 0.5 eV lower.", "As a test of the program alone, VASP made r²SCAN+rVV10 single points on the same structures for 1099 steps of smaller fragments without spin. Its barriers differed from our DFT code's by a mean 0.004 eV (0.6% of their mean size), and by at most 0.03."], "outcome": "The top is a saddle that was converged on DFT's forces, with a negative curvature along its mode. DFT relaxations from its two sides gave the structures before and after it. Those could stop at 0.05 eV/Å, so either may be a shelf and no true minimum.", "top_above_the_reactants_eV": {"rev-vdW-DF2": 0.94, "r²SCAN+rVV10": 1.07, "optB88-vdW": 0.93, "RPBE": 0.9, "range": "0.17 eV, 18% of their mean size (0.14 eV without RPBE)"}, "reaction_energy_eV": {"rev-vdW-DF2": 0.82, "r²SCAN+rVV10": 0.92, "optB88-vdW": 0.82, "RPBE": 0.7, "range": "0.22 eV, 27% of their mean size (0.10 eV without RPBE)", "signs": "agree"}, "rates": {"about": "By transition-state theory, at kT/h over the highest in free energy of the top and the two sides, with no tunnelling, diffusion or count of equivalent paths. Where two fragments meet, a constant is per site, and is to be multiplied by both coverages. The adsorbate's atoms vibrate harmonically on a rigid slab, with imaginary modes and those under 50 cm⁻¹ raised to that, which understates the entropy of what is loosely bound.", "°C": [200, 300, 400], "forward": {"rev-vdW-DF2_zero_point_change_to_the_top_eV": -0.05, "rev-vdW-DF2_prefactor_over_the_top_at_300_°C_per_s": "1.4e+13", "log10_rate_constant_per_s": {"rev-vdW-DF2": [3.5, 5.3, 6.5], "r²SCAN+rVV10": [2.2, 4.2, 5.5], "optB88-vdW": [3.6, 5.3, 6.5], "RPBE": [4.0, 5.6, 6.8], "range": [1.8, 1.4, 1.3], "range_without_RPBE": [1.4, 1.1, 1.0]}}, "backward": {"rev-vdW-DF2_zero_point_change_to_the_top_eV": -0.02, "rev-vdW-DF2_prefactor_over_the_top_at_300_°C_per_s": "3.0e+12", "log10_rate_constant_per_s": {"rev-vdW-DF2": [11.4, 11.6, 11.7], "r²SCAN+rVV10": [11.1, 11.4, 11.5], "optB88-vdW": [11.5, 11.7, 11.8], "RPBE": [10.6, 10.9, 11.2], "range": [0.9, 0.8, 0.6], "range_without_RPBE": [0.4, 0.3, 0.3]}}}, "in_rev-vdW-DF2": {"apart": {"Al(N(CH3)2)(Cp)*": "Al to 4 Al and 1 Ti; N to 1 Al; C to 1 Al", "Al(N(CH3)2)*": "Al to 4 Al and 1 Ti; N to 1 Al", "(Cp)*": "C to 1 Al (×2)"}, "along_the_path": {"before": {"eV_against_the_top_on_the_structures_mesh": -0.92, "parting_Al1–C19_Å": 2.15, "bonded": "Al to 4 Al and 1 Ti; N to 1 Al; C to 1 Al"}, "top": {"eV_against_the_top_on_the_structures_mesh": 0.0, "parting_Al1–C19_Å": 4.17, "bonded": "Al to 4 Al and 1 Ti; N to 1 Al; C to 1 Al (×2)"}, "after": {"eV_against_the_top_on_the_structures_mesh": -0.13, "parting_Al1–C19_Å": 5.05, "bonded": "Al to 4 Al and 1 Ti; N to 1 Al; C to 1 Al (×2)"}}, "at_the_top": {"bonds_to_the_slab_Å": {"Al1–Ti(s)": [2.5], "Al1–Al(s)": [2.65, 2.77, 2.92, 3.03], "N6–Al(s)": [2.15], "C11–Al(s)": [2.3], "C15–Al(s)": [2.48]}, "own_bonds_Å": {"Al1–N6": 1.93, "C2–N6": 1.48, "N6–C7": 1.48, "C11–C13": 1.43, "C13–C15": 1.41, "C15–C17": 1.44, "C11–C19": 1.44, "C17–C19": 1.39}, "bader_charge_e": -1.18, "bader_charges_e": {"Al1": 0.47, "C2": 0.3, "N6": -1.5, "C7": 0.29, "C11": -0.36, "C13": -0.09, "C15": -0.28, "C17": -0.11, "C19": -0.07}, "work_function_eV": {"clean": 4.3, "with_it": 3.71}, "d_band_centre_of_the_bonded_atoms_when_clean_eV": 1.23, "largest_move_of_a_slab_atom_Å": 0.22, "wavenumbers_cm-1": "18 51 68 78 82 98 120 138 164 179 192 227 243 257 263 336 382 530 572 578 678 716 741 814 820 836 841 891 972 995 1020 1037 1044 1071 1099 1103 1129 1209 1233 1330 1346 1384 1395 1410 1416 1428 1432 1438 1454 2891 2893 2947 2954 2968 2983 3043 3090 3101 3128 3132", "structure_Å": "Al1 0.00 0.00 1.13; C2 0.16 -2.27 3.02; H3 0.74 -3.20 3.21; H4 -0.80 -2.56 2.55; H5 -0.06 -1.80 3.99; N6 0.91 -1.36 2.14; C7 2.18 -0.97 2.80; H8 2.74 -0.27 2.16; H9 2.81 -1.86 2.98; H10 1.98 -0.49 3.77; C11 -4.19 2.43 2.41; H12 -5.22 2.76 2.56; C13 -3.06 3.29 2.38; H14 -3.08 4.37 2.21; C15 -1.89 2.51 2.54; H16 -0.89 2.91 2.69; C17 -2.32 1.15 2.78; H18 -1.68 0.31 3.07; C19 -3.71 1.10 2.69; H20 -4.32 0.21 2.80; Ti(s) -0.34 0.08 -1.35; Al(s) -1.70 -2.05 -0.08; Al(s) 1.08 2.29 0.02; Al(s) 1.14 -2.18 0.16; Al(s) -1.69 2.29 0.07; Al(s) -4.42 2.22 0.13"}}, "doubts": ["Some of these results are doubtful; see the notes after them."], "notes_on_the_results": {"doubts": ["On a rigid slab the saddle has no imaginary mode, so its lowest one is left out of the rates."]}, "run_times": ["a search for a fragment's poses with the learned potential PET-MAD (104 atoms): 778 s on 16 vCPUs (AMD EPYC).", "a search for a step's saddles with the learned potential PET-MAD (104 atoms): 1,460 s on 16 vCPUs (AMD EPYC).", "rev-vdW-DF2 search for a saddle and its ends in our DFT code, with the learned potential PET-MAD choosing the steps, 2 runs (104 atoms): 152 to 2,942 s each on 16 vCPUs (AMD EPYC).", "rev-vdW-DF2 relaxation of a slab in our DFT code (84 atoms): 22 s on 16 vCPUs (AMD EPYC).", "rev-vdW-DF2 single point on a slab in our DFT code, with a search for lower electronic states, 3 runs (84 to 104 atoms): 16 to 396 s each on 16 vCPUs (AMD EPYC, Intel Xeon).", "r²SCAN+rVV10 single point on a slab in our DFT code, with a search for lower electronic states, 2 runs (84 to 104 atoms): 87 to 102 s each on 16 vCPUs (AMD EPYC).", "optB88-vdW single point on a slab in our DFT code, with a search for lower electronic states, 2 runs (84 to 104 atoms): 23 to 40 s each on 16 vCPUs (AMD EPYC).", "RPBE single point on a slab in our DFT code, with a search for lower electronic states, 2 runs (84 to 104 atoms): 21 to 38 s each on 16 vCPUs (AMD EPYC, Intel Xeon).", "searches for saddles and their ends with a learned potential, and not DFT (104 atoms): 24 s on one shared H100.", "rev-vdW-DF2 force constants of an adsorbate by finite differences in our DFT code, 4 runs (104 atoms): 508 to 1,125 s each on 16 vCPUs (AMD EPYC, Intel Xeon)."]}